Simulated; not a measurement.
{"formula": "SeO2", "space_group": "Pmc2_1", "property": "orbital make-up of the electronic states", "method": {"name": "r²SCAN+rVV10, with Löwdin's projections of the states", "program": "our DFT code", "known_error": "In our tests on 61 crystals, our DFT code and VASP agreed within 0.05 eV on a centre and 1 point on a share nine times in ten, but another choice of orbitals often changes a share by 10 to 60% of itself, and typically moves a centre by 0.1 eV, or by 0.3 for an early metal's d and 0.7 for a metal's p."}, "notes": ["Our DFT code projects the states on free atoms' orbitals, made orthogonal by Löwdin's method, and our own script averages over energy, so counts and shares are approximate.", "A shell's centre is the mean energy of the middle 80% of its filled states, over all its element's atoms, and its marks are the means around their 10% and 90% points. Its count includes its share of the bonds, so a formally empty shell has one too.", "What a shell has below the lowest energy that is counted, as in the 2s bands of N, O and F, is left out, so its count can be short.", "Energies are from the valence-band top, and states are counted down to −12 eV. A shell may have gaps between its marks, so its centre is a mean and needn't be a level. Weight in a distant band can pull a mark far out, and the centre too.", "The shares of the highest filled and the lowest empty state are means over any states that are degenerate with them. Those within 0.3 eV can differ, since a flatter band nearby can outweigh that state.", "The rest of the states lies in shells that aren't named, such as most elements' outer s, or in no orbital, as between the atoms.", "These states are calculated without spin–orbit coupling, which would split Se 4p.", "The remaining notes are on the crystal's structure and ground state.", "A crystal with this formula and space group has been made, but this one began from another, predicted structure, and needn't have the same arrangement of atoms.", "The gap in r²SCAN+rVV10 is typically 20 to 30% too narrow, by our tests."], "caution": "The crystal's structure or ground state is in some doubt; see the notes after the results.", "values": {"filled_shells": {"Se 4p": {"electrons_per_atom": 2.1, "centre_eV": -4.77, "lower_mark_eV": -7.6, "upper_mark_eV": -1.5}, "O 2p": {"electrons_per_atom": 4.7, "centre_eV": -2.53, "lower_mark_eV": -6.4, "upper_mark_eV": -0.4}}, "shares_within_0.3_eV_of_the_valence_band_top_percent": {"O 2p": 84, "Se 4p": 6, "the rest": 9}, "shares_within_0.3_eV_of_the_conduction_band_bottom_percent": {"Se 4p": 59, "O 2p": 27, "the rest": 14}, "shares_of_the_highest_filled_state_percent": {"O 2p": 83, "Se 4p": 7, "the rest": 10}, "shares_of_the_lowest_empty_state_percent": {"Se 4p": 58, "O 2p": 23, "the rest": 19}}, "structure": {"cell": {"a": 5.081, "b": 4.496, "c": 14.603}, "sites": [["Se", "2a", 0, -0.0423, 0], ["Se", "2a", 0, 0.5254, 0.2521], ["Se", "2b", 0.5, 0.0875, 0.8103], ["Se", "2b", 0.5, 0.335, 0.0629], ["O", "2a", 0, 0.1737, 0.2781], ["O", "2a", 0, 0.3976, 0.52], ["O", "2b", 0.5, -0.0574, 0.9124], ["O", "2b", 0.5, 0.5252, 0.6658], ["O", "4c", 0.249, 0.0593, 0.0831], ["O", "4c", 0.2502, 0.6367, 0.3327]], "relaxed_in": "r²SCAN+rVV10", "starting_structure": "a calculated one from the Alexandria database"}, "ground_state": {"method": "r²SCAN+rVV10", "program": "our DFT code", "energy_above_hull_meV_per_atom": 0, "magnetic_order": "none"}, "notes_on_the_results": {"notes": ["The remaining notes are on the crystal's structure and ground state.", "The crystal's relaxation moved far from the starting structure."]}, "run_times": {"this_property": ["Our DFT code, r²SCAN+rVV10 single point with density of states (24 atoms, 90 k-points, 572-point k-mesh for the density of states): 92 s on 16 vCPUs (AMD EPYC)."]}}